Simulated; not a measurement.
{"formula": "Ba2VO4", "space_group": "P2_1/c", "property": "magnetic ordering temperature, exchange couplings and magnons", "method": {"name": "r²SCAN+U (U = 1 eV on V) fit to collinear orders' energies, with a classical Monte Carlo", "program": "The DFT code and UppASD 6.0.2", "known_error": "On oxides and fluorides with a U it was mostly too low, and came within a quarter of the measured ordering temperature for 7 of 9 in our first test but only 1 of 11 in a second, where it gave 0.1 to 2 times the measured one, and it was far too high for a ferromagnetic iodide."}, "notes": ["These values belong to the calculated collinear order, which may well not be the real one, and another order would have others.", "The couplings are from the energies of collinear orders, with the relaxed crystal held. 21 runs were made, in cells of up to 56 atoms. The k-meshes have 12 to 24 points.", "The model leaves out anisotropy, which can hold a collinear order against a small gain.", "The Curie–Weiss temperature is much rougher than an ordering temperature, and can have the wrong sign where couplings compete.", "A coupling's neighbours are the number of such pairs that an atom of its first site has, on average.", "With the same couplings, quantum spins S would have mean-field and Curie–Weiss temperatures (S + 1)/S times as large as these classical ones.", "With a U the couplings and magnons may still be too strong. Classical spins order too low, which can hide that in the temperature.", "The remaining notes are on the crystal's structure and ground state.", "r²SCAN+U can choose the wrong magnetic order, or give one to a crystal that really has none.", "A U can give moments to a compound with one d electron that really has none, as it does the metal SrVO₃, and VO₂, whose ions really pair."], "caution": "The crystal's structure or ground state is in some doubt; see the notes after the results.", "values": {"curie_temperature_K": null, "mean_field_temperature_K": null, "curie_weiss_temperature_K": 1.2, "model_keeps_the_order": false, "magnon_bandwidth_meV": null, "mean_spins_with_what_they_induce_μB": {"V": 1.0}, "chief_couplings": [{"pair": "V–V", "distance_Å": 4.72, "neighbours": 1, "J_meV": -0.8}, {"pair": "V–V", "distance_Å": 5.0, "neighbours": 1, "J_meV": -0.07}, {"pair": "V–V", "distance_Å": 5.18, "neighbours": 2, "J_meV": 0.15}, {"pair": "V–V", "distance_Å": 5.44, "neighbours": 1, "J_meV": 0.19}, {"pair": "V–V", "distance_Å": 5.68, "neighbours": 1, "J_meV": 0.02}, {"pair": "V–V", "distance_Å": 5.84, "neighbours": 2, "J_meV": 0.27}, {"pair": "V–V", "distance_Å": 6.13, "neighbours": 2, "J_meV": 0.05}, {"pair": "V–V", "distance_Å": 6.19, "neighbours": 2, "J_meV": -0.05}, {"pair": "V–V", "distance_Å": 7.69, "neighbours": 2, "J_meV": -0.01}, {"pair": "V–V", "distance_Å": 7.86, "neighbours": 2, "J_meV": 0.0}, {"pair": "V–V", "distance_Å": 7.93, "neighbours": 2, "J_meV": 0.08}, {"pair": "V–V", "distance_Å": 9.27, "neighbours": 2, "J_meV": 0.0}]}, "structure": {"cell": {"a": 6.128, "b": 7.69, "c": 11.645, "beta": 117.86}, "sites": [["Ba", "4e", 0.0266, 0.0043, 0.3029], ["Ba", "4e", 0.3154, 0.6564, 0.575], ["V", "4e", 0.3401, 0.2193, 0.5816], ["O", "4e", 0.142, 0.178, 0.1352], ["O", "4e", 0.2468, 0.174, 0.9268], ["O", "4e", 0.2904, 0.5078, 0.0824], ["O", "4e", 0.3357, 0.7405, 0.3313]], "relaxed_in": "r²SCAN+U (U = 1 eV on V)", "starting_structure": "a calculated one from the Materials Project"}, "ground_state": {"method": "r²SCAN+U", "program": "dft", "energy_above_hull_meV_per_atom": 0, "magnetic_order": "ferromagnetic", "kind_of_order_is_decided_in_this_method": false}, "notes_on_the_results": {"notes": ["They are fitted to E = −Σ J e·e over pairs of unit vectors, so a positive J favours parallel spins. There are 12 couplings, out to 9.3 Å, which take in those of longer bonds. The fit has no separate term for one bond within that reach. The fit misses the energies by 0.00 meV per spin, where those energies span 1.3 meV per spin. One of the orders lies 0.43 meV per spin below the calculated order.", "All of one atom's couplings add up to: V +0.32 meV.", "Cooled in UppASD, the model ends in a spiral with a period of about 18 Å, 0.49 meV per spin below this order. That gain is 75.2% of the cooled state's energy. In that state the V–V pairs at 4.72 Å that are parallel in this order have a mean cosine of −0.87, and the V–V pairs at 5.84 Å that are parallel in this order have a mean cosine of +0.25.", "In a classical Monte Carlo (UppASD) the cooled state orders at 1.9 K, against 5.0 K in mean field. Since that state isn't the collinear order that was calculated, neither of its temperatures is given as a value.", "The remaining notes are on the crystal's structure and ground state.", "The lowest calculated mixture of competing phases rests on the fitted energy of V, with which that metal's compounds are usually off by 0.1 eV for each of its atoms, and seldom by over 0.3. Alloys and other metal-rich compounds of V are left out in r²SCAN+U, and one of them might lower the mixture.", "The magnetic order is undecided, since the lowest states are too close to rank with confidence.", "The gap depends on the order: in r²SCAN+U and on the same k-points, another state, with opposed spins and no net moment, has a gap that is 0.11 eV wider."]}, "run_times": {"this_property": ["r²SCAN+U single point, 21 runs (spin-polarised): from 21 s (28 atoms, 24 k-points) to 1.9 min (56 atoms, 12 k-points) on 16 vCPUs, summing to 21 min.", "UppASD, classical Heisenberg Monte Carlo temperature scan with the model's ground state (4 spins and 40 couplings per cell, supercells of some thousands of spins): 27 s on 16 vCPUs (AMD EPYC).", "Together these used 5.7 vCPU-hours."]}}